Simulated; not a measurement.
{"formula": "MoGa12Al6", "space_group": "R-3", "property": "plasma frequency and Fermi velocity", "method": {"name": "r²SCAN", "program": "The DFT code and BoltzTraP2 26.3.1", "known_error": "In our tests on 28 metals, its plasma frequencies missed the measured ones by 13% in the median and were mostly too high, most of all in the magnets Fe and FeSn, at 1.7 and 2.6 times the measured."}, "notes": ["BoltzTraP2 interpolated the bands from 2738 irreducible k-points. The sums over the Fermi surface are at 300 K, without spin–orbit coupling. The plasma frequency is Drude's, unscreened. All electrons are taken to have one mean free path λ, which isn't calculated. Correlations that make electrons heavier are left out."], "structure": {"cell": {"a": 8.906, "c": 14.654}, "sites": [["Mo", "3a", 0, 0, 0], ["Ga", "18f", 0.0178, 0.1831, 0.8436], ["Ga", "18f", 0.1056, 0.541, 0.0891], ["Al", "18f", 0.0202, 0.4848, 0.346]], "relaxed_in": "r²SCAN", "starting_structure": "a calculated one from the Alexandria database"}, "values": {"plasma_frequency_eV": 4.61, "rms_fermi_velocity_1e5_m_per_s": 6.54, "resistivity_times_mean_free_path_1e-16_ohm_m2": 16.1, "lowest_plasma_frequency_eV": 4.45, "highest_plasma_frequency_eV": 4.69, "resistivity_times_mean_free_path_along_best_axis_1e-16_ohm_m2": 15.6, "resistivity_times_mean_free_path_along_worst_axis_1e-16_ohm_m2": 17.3}, "ground_state": {"method": "r²SCAN", "program": "dft", "energy_above_hull_meV_per_atom": 118, "magnetic_order": "none"}, "notes_on_the_results": {"notes": ["The plasma frequency is 4.69 eV in the ab plane and 4.45 along c, with a root mean square of 4.61. On their own k-mesh, these sums have 0.34 states per eV and atom at the Fermi level.", "The resistivity times λ is 15.6 × 10⁻¹⁶ Ω m² in the ab plane and 17.3 along c, with a harmonic mean of 16.1."]}, "run_times": {"this_property": ["r²SCAN single point with band energies, 10 runs (19 atoms, 162 k-points): from 17 s (bands at 122 k-points) to 3.7 min (bands at 1,369 k-points) on 16 vCPUs, summing to 13 min.", "BoltzTraP2, band interpolation and Boltzmann transport, 5 runs (19 atoms): from 4 s (8 bands, 46 irreducible k-points) to 44 s (9 bands, 2,738 irreducible k-points) on 4 vCPUs, summing to 72 s.", "Together these used 3.5 vCPU-hours."]}}